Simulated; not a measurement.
{"title": "H(g) + Cl* → HCl(g), at a surface Si atom on Cl-covered Si(001)-2×1, strained by −1.5% in its plane", "sort": "abstraction by a radical", "process": "epitaxy on Si from the vapour, or its doping, pretreatment or contamination", "equation": "H(g) + Cl* → HCl(g)", "surface": "Cl-covered Si(001)-2×1, strained by −1.5% in its plane: rows of dimers, eight to a cell. Each dangling bond bears Cl. The site is a surface Si atom. In the equation, * marks a group on the surface.", "molecules": ["atomic hydrogen"], "series": [{"series": "abstraction by a radical, as the strain changes (reaction: H(g) + Cl* → HCl(g); crystal: Si; face: (001)-2×1; cover of the other sites: Cl; at a surface Si atom)", "what_changes": "the strain", "here": "strained by −1.5% in its plane"}], "method": {"slab": "The slab has 7 atomic layers, and was built, before its strain, at the bulk's r²SCAN+rVV10 lattice constants. Its lowest two layers are held, as is the underside's ending of H. The top's reconstruction and cover were chosen, and weren't tested against others. For this record DFT relaxed all but the 64 held atoms of the slab's 160 (Si₁₁₂H₃₂Cl₁₆), in a periodic cell of 15.14 by 15.14 Å at 90° (2.29 nm²) that is 25 Å high.", "dft": "Plane-wave PAW DFT in our DFT code, with a cutoff of 510 eV (around which the plane waves fade out), the single k-point (0.25, 0.25), Gaussian smearing of 0.02 eV and a dipole correction. Each gas is one molecule in a box, at the same cutoff. Structures were converged on r²SCAN+rVV10's own forces, to 0.03 eV/Å unless a doubt says otherwise, by our optimiser, in which a learned potential only chooses the next point. Each energy is then a single point with a search for lower electronic states, magnetic ones included. The values in HSE06-D3(BJ), rev-vdW-DF2 and RPBE are such single points on r²SCAN+rVV10's structures, and not those methods' own minima or saddles. RPBE has no dispersion term, so can put a state that dispersion binds, as it does a large adsorbed molecule, far too high. The values on a finer k-mesh are single points on the same structures. VASP 6.6.1 repeated r²SCAN+rVV10's single points, with its own PAW datasets and a cutoff of 600 eV.", "search": "Paths were searched with the potential PET-MAD (PET-MAD-S 1.6, learned from r²SCAN without spin), with D3(BJ) added. From 1 choice of reacting atoms it relaxed 80 poses with the bonds half made, tried to climb from 16 of them to saddles, and drove the bonds from 10 other starts, and found 10 paths, repeats included. One of the lowest paths was then tried in DFT. Each saddle has a negative curvature in DFT, and was followed down on both sides. A lower path, or another reaction altogether, may exist. Any barrier between the gas and the path's start wasn't searched for in DFT.", "clusters": "A value “on a cluster” is the slab's in HSE06-D3(BJ), plus the named method's less HSE06-D3(BJ)'s on H10ClSi4, which is cut from each structure around the reacting atoms, with H on its 9 cut bonds. A gas is its own cluster. Those runs are our DFT code's, all-electron and scalar-relativistic, with the functionals in x2c-TZVPPall with added diffuse functions, and with no counterpoise correction. CCSD(T) is on restricted Hartree–Fock orbitals, with a frozen core and frozen natural orbitals, in x2c-TZVPPall, and MP2 adds the step to x2c-QZVPPall with diffuse functions, without extrapolating. Whatever the cluster leaves out, such as most of a molecule's binding by dispersion, stays the hybrid's. As a test of the cut, the change from r²SCAN+rVV10 to HSE06-D3(BJ) in the barrier differs by 0.00 eV between cluster and slab, or 2% of that value.", "zero_point_terms": "They are harmonic, from the vibrations of 6 atoms at and around the reacting bonds, with all the others held. Each is for r²SCAN+rVV10's own states, and needn't suit a method whose value is between others.", "warnings": "The optimiser's points go through the program's interface for dynamics, which can warn of a trajectory's energy whenever the search jumps to an unrelated structure. A real change of electronic state at a given structure shows against its single point, and is then listed as a doubt."}, "known_errors": ["This sort of step missed our check against measurements. Against 3 measured activation energies for an H atom to take hydrogen from silicon or diamond, with zero-point terms added and the lowest of our mechanisms for each, r²SCAN+rVV10 was off by 0.15 eV on average (131% of their mean size), and too low in each. Most of that error is diamond's, as silicon has almost no barrier.", "In 94 random steps of this kind, a second search with two to four times the tries found a path more than 0.1 eV lower, or one with no barrier, in 6, where barriers averaged 1.0 eV. Six slower ones hadn't ended, and neither search can find a mechanism that wasn't among its routes.", "On our structures, mostly of non-metals, VASP's single points repeated 133 of r²SCAN+rVV10's barriers to 0.008 eV on average (1% of their mean size), and 159 reaction energies to 0.012 eV (1%). A finer k-mesh moved such values by under 0.01 eV on average (under 1%), and by 0.17 eV at most.", "Energies are electronic ones, extrapolated to no smearing, with no zero-point, thermal or entropy terms and no spin–orbit coupling. They hold for this slab and coverage, and the slab's size wasn't varied for this case."], "reacting_bonds": {"site_and_mechanism": "the radical bonds to the Cl atom", "bonds_to_form": ["H161–Cl159"], "bonds_to_break": ["Si11–Cl159"]}, "outcome": "One saddle was found on the path.", "values": [{"quantity": "barrier", "definition": "The energy of the saddle less that of intermediate 1.", "eV": {"r²SCAN+rVV10": 0.23, "CCSD(T) on a cluster": 0.52, "HSE06-D3(BJ)": 0.36, "rev-vdW-DF2": 0.13, "RPBE": 0.22, "ωB97M-V on a cluster": 0.51, "r²SCAN+rVV10 on a finer k-mesh": 0.23, "r²SCAN+rVV10 in VASP": 0.24}, "agreement": "The slab's 3 methods with dispersion span 0.23 eV, or 100% of r²SCAN+rVV10's value.", "zero_point_term_to_add_eV": {"r²SCAN+rVV10": 0.0}}, {"quantity": "saddle's energy from the gas", "definition": "The energy of the saddle less that of the reactants apart. It's negative where the saddle lies below the gas's level.", "eV": {"r²SCAN+rVV10": 0.18, "CCSD(T) on a cluster": 0.51, "HSE06-D3(BJ)": 0.34, "rev-vdW-DF2": 0.07, "RPBE": 0.26, "ωB97M-V on a cluster": 0.53, "r²SCAN+rVV10 on a finer k-mesh": 0.18, "r²SCAN+rVV10 in VASP": 0.19}, "agreement": "The slab's 3 methods with dispersion agree on the sign, and span 0.27 eV, or 150% of r²SCAN+rVV10's value. RPBE, without dispersion, has the same sign as r²SCAN+rVV10.", "zero_point_term_to_add_eV": {"r²SCAN+rVV10": 0.02}}, {"quantity": "reverse barrier", "definition": "The energy of the saddle less that of the path's end.", "eV": {"r²SCAN+rVV10": 0.77, "CCSD(T) on a cluster": 1.09, "HSE06-D3(BJ)": 0.93, "rev-vdW-DF2": 0.81, "RPBE": 0.96, "ωB97M-V on a cluster": 1.06, "r²SCAN+rVV10 on a finer k-mesh": 0.78, "r²SCAN+rVV10 in VASP": 0.78}, "agreement": "The slab's 3 methods with dispersion span 0.16 eV, or 21% of r²SCAN+rVV10's value.", "zero_point_term_to_add_eV": {"r²SCAN+rVV10": -0.15}}, {"quantity": "largest rise", "definition": "Each method's own largest rise from one state to a later one, between the reactants and the products, among the states that it calculated. In r²SCAN+rVV10 it's from intermediate 1 to the saddle.", "eV": {"r²SCAN+rVV10": 0.23, "CCSD(T) on a cluster": 0.52, "HSE06-D3(BJ)": 0.36, "rev-vdW-DF2": 0.24, "RPBE": 0.26, "ωB97M-V on a cluster": 0.53, "r²SCAN+rVV10 on a finer k-mesh": 0.23, "r²SCAN+rVV10 in VASP": 0.24}, "agreement": "The slab's 3 methods with dispersion span 0.13 eV, or 57% of r²SCAN+rVV10's value.", "zero_point_term_to_add_eV": {"r²SCAN+rVV10": 0.0}}, {"quantity": "adsorption energy", "definition": "The energy of intermediate 1 less that of the reactants apart. It's negative where the gas binds, before it reacts. Only places near the reacting sites were searched.", "eV": {"r²SCAN+rVV10": -0.05, "CCSD(T) on a cluster": -0.01, "HSE06-D3(BJ)": -0.02, "rev-vdW-DF2": -0.05, "RPBE": 0.04, "ωB97M-V on a cluster": 0.02, "r²SCAN+rVV10 on a finer k-mesh": -0.05, "r²SCAN+rVV10 in VASP": -0.05}, "agreement": "The slab's 3 methods with dispersion agree on the sign, and span 0.03 eV. RPBE, without dispersion, has the opposite sign to r²SCAN+rVV10.", "zero_point_term_to_add_eV": {"r²SCAN+rVV10": 0.02}}, {"quantity": "reaction energy", "definition": "The energy of the products apart less that of the reactants apart. It's negative where the step releases energy. The surface after was relaxed from this path's end, and may not be in its lowest form.", "eV": {"r²SCAN+rVV10": -0.38, "CCSD(T) on a cluster": -0.37, "HSE06-D3(BJ)": -0.33, "rev-vdW-DF2": -0.5, "RPBE": -0.74, "ωB97M-V on a cluster": -0.29, "r²SCAN+rVV10 on a finer k-mesh": -0.38, "r²SCAN+rVV10 in VASP": -0.37}, "agreement": "The slab's 3 methods with dispersion agree on the sign, and span 0.17 eV, or 45% of r²SCAN+rVV10's value. RPBE, without dispersion, has the same sign as r²SCAN+rVV10.", "zero_point_term_to_add_eV": {"r²SCAN+rVV10": 0.14}}, {"quantity": "reaction energy before anything leaves", "definition": "The energy of the path's end less that of the reactants apart.", "eV": {"r²SCAN+rVV10": -0.59, "CCSD(T) on a cluster": -0.58, "HSE06-D3(BJ)": -0.59, "rev-vdW-DF2": -0.74, "RPBE": -0.7, "ωB97M-V on a cluster": -0.53, "r²SCAN+rVV10 on a finer k-mesh": -0.59, "r²SCAN+rVV10 in VASP": -0.59}, "agreement": "The slab's 3 methods with dispersion agree on the sign, and span 0.15 eV, or 25% of r²SCAN+rVV10's value. RPBE, without dispersion, has the same sign as r²SCAN+rVV10.", "zero_point_term_to_add_eV": {"r²SCAN+rVV10": 0.17}}, {"quantity": "desorption energy of what leaves", "definition": "The energy of the products apart less that of the path's end. It includes the surface's relaxation afterwards, and no barrier to it was searched for.", "eV": {"r²SCAN+rVV10": 0.22, "CCSD(T) on a cluster": 0.21, "HSE06-D3(BJ)": 0.26, "rev-vdW-DF2": 0.24, "RPBE": -0.04, "ωB97M-V on a cluster": 0.24, "r²SCAN+rVV10 on a finer k-mesh": 0.22, "r²SCAN+rVV10 in VASP": 0.22}, "agreement": "The slab's 3 methods with dispersion agree on the sign, and span 0.04 eV, or 18% of r²SCAN+rVV10's value. RPBE, without dispersion, has the opposite sign to r²SCAN+rVV10.", "zero_point_term_to_add_eV": {"r²SCAN+rVV10": -0.03}}], "rate_constants": {"about": "log₁₀ of rates in s⁻¹ over one saddle at one site, by harmonic transition-state theory. Each takes its method's energies, and r²SCAN+rVV10's quantum vibrations of the atoms that the zero-point terms cover, with those under 50 cm⁻¹ raised to that. The spread is that of the methods with dispersion. It isn't the whole error, since tunnelling, other paths, anharmonic motion and the other atoms' entropy are left out. None is given where a barrier is too low for the theory, or from a molecule that the method binds by under 3kT. They haven't been checked against measurements, and aren't rates of growth or etching.", "tables": [{"of": "From the gas over the saddle. It's for a free site and an ideal gas at 1 Torr, and holds while adsorbed molecules mostly desorb again. None is given where they would mostly fill the site.", "rates": [{"celsius": 400, "log10_per_second": {"r²SCAN+rVV10": 4.5, "CCSD(T) on a cluster": 2.0, "HSE06-D3(BJ)": 3.3, "rev-vdW-DF2": 5.3, "RPBE": 3.9, "ωB97M-V on a cluster": 1.8}, "spread_in_decades": 3.5}, {"celsius": 600, "log10_per_second": {"r²SCAN+rVV10": 4.8, "CCSD(T) on a cluster": 2.9, "HSE06-D3(BJ)": 3.9, "rev-vdW-DF2": 5.4, "RPBE": 4.4, "ωB97M-V on a cluster": 2.8}, "spread_in_decades": 2.6}, {"celsius": 800, "log10_per_second": {"r²SCAN+rVV10": 5.1, "CCSD(T) on a cluster": 3.5, "HSE06-D3(BJ)": 4.3, "rev-vdW-DF2": null, "RPBE": 4.7, "ωB97M-V on a cluster": 3.4}}, {"celsius": 1000, "log10_per_second": {"r²SCAN+rVV10": 5.2, "CCSD(T) on a cluster": 3.9, "HSE06-D3(BJ)": 4.6, "rev-vdW-DF2": null, "RPBE": 4.9, "ωB97M-V on a cluster": 3.8}}]}, {"of": "Backwards from the path's end over the saddle. The molecule can desorb instead, so this doesn't rank gases by how readily they react.", "rates": [{"celsius": 400, "log10_per_second": {"r²SCAN+rVV10": 7.7, "CCSD(T) on a cluster": 5.3, "HSE06-D3(BJ)": 6.5, "rev-vdW-DF2": 7.4, "RPBE": null, "ωB97M-V on a cluster": 5.5}, "spread_in_decades": 2.4}]}]}, "notes": ["Where two minima follow each other on the path, the saddle between them wasn't located. They can differ in conformation or in bonding."], "states": {"about": "All of these are r²SCAN+rVV10's, unless a key names another method. An atom's number is its place in the cell, and a bonded neighbour is any atom within about 1.3 times the sum of the covalent radii, which at a saddle can be a mere contact. Energies count from the surface before the step, with any arriving gas far away. An imaginary wavenumber is from DFT's curvature along a direction that the optimiser's model gave, so its size is a lower limit. Stiff vibrations are the harmonic ones above 1300 cm⁻¹, of the atoms around the reacting bonds alone. Bader's charges are left out where their basins were doubtful, and on a slab with covalent bonds between like atoms, where their signs can mislead. Löwdin's are on another scale, and are too positive by the electrons that their orbitals miss, as their mean shows. Atoms' moments are Hirshfeld's. A slab's gap and edges are those of the whole thin slab at its k-points, surface states and underside included, so they aren't the material's own. Those points omit Γ, so they can overstate even the slab's gap, and serve only to compare states. Where a molecule has no bound empty level, its LUMO is a state of its box. The dipole is the whole cell's, and is positive where its positive end is on top.", "in_order": [{"state": "the surface before the step", "is": "a minimum", "lengths_Å": {"Si11–Cl159": 2.06}, "bonded_neighbours_Å": {"Si11": "Cl159 2.06, Si23 2.34, Si27 2.34, Si12 2.41", "Cl159": "Si11 2.06"}, "loewdin_charges_e": {"Si11": 0.37, "Cl159": -0.19, "mean of all atoms": 0.04}, "gap_eV": {"r²SCAN+rVV10": 1.74, "HSE06-D3(BJ)": 2.22}, "band_edges_from_the_vacuum_eV": {"r²SCAN+rVV10": {"highest_filled": -6.27, "lowest_empty": -4.53}, "HSE06-D3(BJ)": {"highest_filled": -6.62, "lowest_empty": -4.4}}, "dipole_e_Å": -1.13}, {"state": "the arriving gas", "is": "an atom of H", "bonded_neighbours_Å": {"H161": "none"}, "loewdin_charges_e": {"H161": 0.0, "mean of all atoms": 0.0}, "moments_muB": {"molecule": 1.0, "H161": 1.0}}, {"state": "the path's start", "is": "a minimum", "energy_eV": -0.04, "lengths_Å": {"H161–Cl159": 3.01, "Si11–Cl159": 2.06}}, {"state": "intermediate 1", "is": "a minimum", "energy_eV": -0.05, "lengths_Å": {"H161–Cl159": 2.91, "Si11–Cl159": 2.06}, "bonded_neighbours_Å": {"Si11": "Cl159 2.06, Si23 2.34, Si27 2.34, Si12 2.41", "Cl159": "Si11 2.06", "H161": "none"}, "loewdin_charges_e": {"Si11": 0.37, "Cl159": -0.19, "H161": 0.0, "mean of all atoms": 0.04}, "moments_muB": {"cell": 1.0, "H161": 0.93}, "gap_eV": {"r²SCAN+rVV10": 1.74, "HSE06-D3(BJ)": 2.22}, "dipole_e_Å": -1.14}, {"state": "the saddle", "is": "a saddle", "energy_eV": 0.18, "lengths_Å": {"H161–Cl159": 1.68, "Si11–Cl159": 2.2}, "angles_deg": {"Si11–Cl159–H161": 171}, "imaginary_wavenumber_per_cm": 697, "bonded_neighbours_Å": {"Si11": "Cl159 2.20, Si23 2.33, Si27 2.33, Si12 2.40", "Cl159": "H161 1.68, Si11 2.20", "H161": "Cl159 1.68"}, "loewdin_charges_e": {"Si11": 0.26, "Cl159": -0.14, "H161": 0.06, "mean of all atoms": 0.04}, "moments_muB": {"cell": 1.0, "H161": 0.52, "Si11": 0.18, "Cl159": 0.15}, "gap_eV": {"r²SCAN+rVV10": 1.51, "HSE06-D3(BJ)": 1.89}, "dipole_e_Å": -1.11}, {"state": "the path's end", "is": "a minimum", "energy_eV": -0.59, "lengths_Å": {"H161–Cl159": 1.29, "Si11–Cl159": 3.39}, "stiff_vibrations_per_cm": [2828], "bonded_neighbours_Å": {"Si11": "Si27 2.32, Si23 2.33, Si12 2.39", "Cl159": "H161 1.29", "H161": "Cl159 1.29"}, "loewdin_charges_e": {"Si11": 0.06, "Cl159": -0.16, "H161": 0.26, "mean of all atoms": 0.04}, "moments_muB": {"cell": 1.0, "Si11": 0.54}, "gap_eV": {"r²SCAN+rVV10": 1.13, "HSE06-D3(BJ)": 1.46}, "dipole_e_Å": -1.11}, {"state": "the surface after the step", "is": "a minimum", "bonded_neighbours_Å": {"Si11": "Si27 2.33, Si23 2.33, Si12 2.39"}, "loewdin_charges_e": {"Si11": 0.06, "mean of all atoms": 0.04}, "moments_muB": {"cell": 1.0, "Si11": 0.6}, "gap_eV": {"r²SCAN+rVV10": 1.23, "HSE06-D3(BJ)": 1.57}, "band_edges_from_the_vacuum_eV": {"r²SCAN+rVV10": {"highest_filled": -6.13, "lowest_empty": -4.9}, "HSE06-D3(BJ)": {"highest_filled": -6.38, "lowest_empty": -4.82}}, "dipole_e_Å": -1.09}, {"state": "the leaving gas", "is": "a molecule of HCl", "lengths_Å": {"H161–Cl159": 1.28}, "stiff_vibrations_per_cm": [2974], "bonded_neighbours_Å": {"Cl159": "H161 1.28", "H161": "Cl159 1.28"}, "loewdin_charges_e": {"Cl159": -0.19, "H161": 0.28, "mean of all atoms": 0.05}, "homo_lumo_gap_eV": {"r²SCAN+rVV10": 7.77, "HSE06-D3(BJ)": 8.29}}]}, "structures": {"about": "Positions in Å of the reacting groups and the atoms that hold them, with the vacuum along +z. The slab is periodic in its plane, so two bonded atoms may be printed a cell apart. The minima and saddles are r²SCAN+rVV10's.", "the path's start": "Si11 8.26 7.57 15.08; Si12 10.67 7.57 15.09; Si23 7.65 5.68 13.85; Si27 7.65 9.47 13.85; Cl159 7.55 7.57 17.01; H161 5.73 7.57 19.41", "the saddle": "Si11 8.27 7.57 15.07; Si12 10.67 7.57 15.09; Si23 7.65 5.68 13.85; Si27 7.65 9.47 13.85; Cl159 7.49 7.55 17.13; H161 6.70 7.39 18.60", "the path's end": "Si11 8.26 7.58 15.07; Si12 10.65 7.57 15.09; Si23 7.65 5.69 13.85; Si27 7.65 9.46 13.85; Cl159 7.61 7.27 18.39; H161 7.59 6.03 18.02"}, "run_times": ["relaxations with the learned potential PET-MAD and D3(BJ) (160 atoms): 39 s on 8 vCPUs (AMD EPYC).", "search for the step's paths with the learned potential PET-MAD and D3(BJ) (161 atoms): 907 s on 16 vCPUs (Intel Xeon).", "r²SCAN+rVV10 relaxation in our DFT code, with the learned potential PET-MAD choosing the steps, 2 runs (159 to 160 atoms): 83 to 390 s each on 16 vCPUs (AMD EPYC).", "r²SCAN+rVV10 single point in our DFT code, with a search for lower electronic states, 6 runs (159 to 161 atoms): 156 to 362 s each on 16 vCPUs (AMD EPYC).", "r²SCAN+rVV10 relaxation of a molecule in our DFT code, with the learned potential PET-MAD choosing the steps, 2 runs (1 to 2 atoms): 12 to 35 s each on 8 vCPUs (AMD EPYC).", "r²SCAN+rVV10 single point of a molecule in our DFT code, with a search for lower electronic states, 4 runs (1 to 2 atoms): 13 to 39 s each on 8 vCPUs (AMD EPYC).", "r²SCAN+rVV10 search for saddles and their ends in our DFT code, with the learned potential PET-MAD choosing the steps (161 atoms): 4,442 s on 16 vCPUs (Intel Xeon).", "rev-vdW-DF2 single point of a molecule in our DFT code, with a search for lower electronic states, 2 runs (1 to 2 atoms): 10 to 17 s each on 8 vCPUs (AMD EPYC).", "RPBE single point of a molecule in our DFT code, with a search for lower electronic states, 2 runs (1 to 2 atoms): 5 to 7 s each on 8 vCPUs (AMD EPYC).", "HSE06-D3(BJ) single point of a molecule in our DFT code, with a search for lower electronic states, 2 runs (1 to 2 atoms): 8 to 10 s each on 8 vCPUs (AMD EPYC).", "rev-vdW-DF2 single point in our DFT code, with a search for lower electronic states (160 atoms): 123 s on 16 vCPUs (AMD EPYC).", "RPBE single point in our DFT code, with a search for lower electronic states (160 atoms): 95 s on 16 vCPUs (AMD EPYC).", "HSE06-D3(BJ) single point in our DFT code, with a search for lower electronic states (160 atoms): 19 s on one H200.", "r²SCAN+rVV10 single point in our DFT code, with a search for lower electronic states (160 atoms): 440 s on 32 vCPUs (AMD EPYC).", "rev-vdW-DF2 single points on 4 structures in our DFT code, with a search for lower electronic states (161 atoms): 667 s on 16 vCPUs (AMD EPYC).", "RPBE single points on 4 structures in our DFT code, with a search for lower electronic states (161 atoms): 530 s on 16 vCPUs (AMD EPYC).", "HSE06-D3(BJ) single points on 4 structures in our DFT code, with a search for lower electronic states (161 atoms): 73 s on one H200.", "r²SCAN+rVV10 single points on 4 structures in our DFT code, with a search for lower electronic states (161 atoms): 1,032 s on 60 vCPUs (AMD EPYC).", "r²SCAN+rVV10 force constants by finite differences in our DFT code, 5 runs (159 to 161 atoms): 379 to 1,812 s each on 16 vCPUs (AMD EPYC).", "r²SCAN+rVV10 force constants by finite differences in our DFT code, 2 runs (1 to 2 atoms): 22 to 24 s each on 8 vCPUs (AMD EPYC).", "single points of a molecule or a capped cluster in HSE06-D3(BJ), ωB97M-V, r²SCAN+rVV10, in a triple-zeta basis, in our DFT code, 7 runs (1 to 15 atoms): 3 to 17 s each on 8 vCPUs (AMD EPYC, Intel Xeon).", "CCSD(T) of a molecule or a capped cluster in a triple-zeta basis, with MP2 in a quadruple-zeta one, in our DFT code, 7 runs (1 to 15 atoms): 2 to 295 s each on 8 vCPUs (AMD EPYC, Intel Xeon)."]}